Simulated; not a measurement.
{"formula": "ZnTiO3", "space_group": "R-3", "property": "barrier to an ion's migration", "of": {"ion": "Zn", "charge": 2, "mechanism": "vacancy", "path": "the easiest that leads in all three directions"}, "method": {"name": "r²SCAN in a supercell, on paths from nudged elastic bands in the learned potential PET-MAD", "program": "The DFT code, with UPET 0.3.1 and ASE 3.30 for the paths", "known_error": "For doubly charged ions in crystals without moments we have compared only four barriers with measurements, which plain r²SCAN missed by 0.1 to 0.3 eV, three of them too low."}, "notes": ["The barrier is the least energy, above the lowest form of one isolated vacancy, at which the hops that were found join into one network in three directions. The energy to make the vacancy, its binding to other defects, and zero-point motion are left out.", "The supercell has 80 atoms and repeats every 10.1 Å, with the crystal's lattice held. The vacancy is made by removing Zn²⁺, against a uniform background charge, so no polaron goes with it.", "The potential's own values and the size corrections come from structures that the learned potential PET-MAD relaxed and DFT didn't. The potential was trained on r²SCAN, and has no notion of charge.", "Each energy has its own size correction, for the strain between the defect and its periodic copies, which the potential finds in a cell of 320 atoms. By a sum over point charges, the charge's interaction with its copies makes the barrier too high by about 0.7 eV divided by the static permittivity, which wasn't calculated.", "Fixed settings of the search for hops, unless a run says otherwise: BFGS relaxes the defect's forms to 0.015 eV/Å or for 150 steps, whichever comes first. A band starts with 5 to 9 images between its ends, and has springs of 1 eV/Å² and the improved tangent. FIRE moves it to 0.3 eV/Å or for 25 steps, and then, with its top image climbing and looser limits for the others, to 0.04 eV/Å or for 80 steps. A band that passes a resting place is split there. A top image that hasn't settled is then moved on its own, by BFGS. A hop is given up if its ends relax to other places, if over 0.12 eV/Å is left on its top image, or if an atom jumps over 2.2 Å between images. In a larger cell BFGS relaxes each form and saddle to 0.01 eV/Å or for 110 steps, with a saddle kept from moving along its band. Any band still running 120 minutes into the search is stopped, and so is any relaxation at 180 minutes.", "Fixed settings of DFT's correction of a hop: it takes up to 10 quasi-Newton steps, which start from the potential's force constants and move no atom over 0.2 Å. They end once the next is predicted to change the energy by under 0.02 eV, or 0.06 after the last that is allowed, and that change is added. A saddle whose first forces reach 0.15 eV/Å (rms) is also tested by a step off it, if any step is left.", "The remaining notes are on the crystal's structure and ground state.", "In a wide-gap oxide of Ti, V, Nb, Ta, Mo or W, the gap in r²SCAN is typically 0 to 15% below the measured edge of absorption, by our tests."], "caution": "Some of these results are doubtful; see the notes after them.", "structure": {"cell": {"a": 5.071, "c": 13.874}, "sites": [["Zn", "6c", 0, 0, 0.1395], ["Ti", "6c", 0, 0, 0.3542], ["O", "18f", 0.0163, 0.3702, 0.9209]], "relaxed_in": "r²SCAN", "starting_structure": "a calculated one from the Materials Project"}, "values": {"barrier_in_all_three_directions_eV": 0.77, "hops_calculated_in_DFT": [{"between": "two Zn sites", "length_Å": 3.02, "saddle_above_the_lowest_form_eV": 0.77}], "neighbours_of_the_moving_ion": {"at_the_limiting_saddle": "2 O at 1.77 Å", "nearest_other_atom_there": "O at 2.12 Å", "nearest_O_there_had_they_not_moved": "1.51 Å", "nearest_O_when_it_is_on_its_lattice_site": "6 at 2.02 to 2.23 Å"}, "size_correction_in_the_barrier_eV": -0.06, "by_the_learned_potential_alone": {"barrier_in_all_three_directions_eV": 0.72, "energies_along_the_limiting_hop_without_size_correction_eV": [0.0, 0.21, 0.61, 0.78, 0.56, 0.21, 0.0], "limiting_hop_bows_by_Å": 0.2}}, "ground_state": {"method": "r²SCAN", "program": "dft", "energy_above_hull_meV_per_atom": 9, "magnetic_order": "none"}, "notes_on_the_results": {"notes": ["For the vacancy, DFT's energy is that of a structure which the potential relaxed and DFT didn't, since DFT's forces on it were already small. The path also needs 1 other kind of hop, with a lower saddle, which this calculation left to the potential.", "On the potential's vacancy and saddle, r²SCAN found forces of 0.07 eV/Å (rms). Relaxing the saddle in r²SCAN moved atoms by up to 0.08 Å. That took 1 step for the saddle.", "The easiest path takes 0.77 eV, by a calculation that rests partly on structures which only the potential relaxed.", "In the supercell the potential has 0.78 eV for the saddle that limits its own easiest path, and on the same structures, with no atom moved, a second potential, PET-OMat, has 0.90 eV.", "The search follows a limited number of forms and hops, and can miss a lower path. Of 4 candidate hops, 2 were followed to a saddle.", "The remaining notes are on the crystal's structure and ground state.", "Only estimates put some other structures of this formula higher, so one may still be lower. They rest partly on a stored DFT result in the DFT code's r²SCAN, and partly on structures that a learned potential relaxed, and DFT didn't."]}, "run_times": {"this_property": ["The learned potential PET-MAD, relaxations and nudged elastic bands for a vacancy's hops (79 atoms, at least 2 paths, minima and saddles relaxed again with 319 atoms): 3.1 min on 16 vCPUs (Intel Xeon).", "The learned potential PET-MAD, finite-difference Hessian to precondition DFT's steps, 2 runs (79 atoms): 2.1 min each on 4 vCPUs (AMD EPYC).", "r²SCAN single point, 3 runs (79 atoms, 1 k-point, charged cell): 15 to 18 s each on 4 vCPUs (AMD EPYC), summing to 48 s.", "Together these used 69 vCPU-minutes."]}}